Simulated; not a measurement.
{"fragment": "HCO", "formula": "CHO", "face": "Ru(0001)", "about": "Part of a network of reactions for the thermal atomic layer deposition of Ru on itself. The slab was cut from the crystal at rev-vdW-DF2's lattice (a = 2.711, c = 4.276 Å), and is 6.4 Å thick, with its lowest 50% of atoms held. In rev-vdW-DF2's tests of this slab with Cl, CO and an adatom, a finer k-mesh than the energies' moved an energy of adsorption by up to 0.01 eV (0.5%), a wider cell (where the site was the same) by 0.01 eV (0.6%), and more held layers by 0.07 eV (3.3%), where the percentages are of those energies' mean size.", "method": "Plane-wave PAW DFT. rev-vdW-DF2 made the structures and vibrations, from starts that learned potentials proposed, and r²SCAN+rVV10, optB88-vdW and RPBE are single points on those structures. optB88-vdW is close kin to rev-vdW-DF2, so their agreement shows little, and RPBE has no dispersion, so it binds large fragments too weakly. A star marks what is adsorbed. Each fragment is alone in its cell on a clean face, where a film that grows is crowded and rough. Energies are electronic, with no zero-point energy unless they say so. The slab is Ru64, with its lowest 32 atoms held, in a cell of 1.02 nm² by 22.5 Å, with a dipole correction. Its k-mesh is 2×2 shifted for structures and 3×3 shifted for energies, which are extrapolated from a Gaussian smearing of 0.2 eV. Each energy had a search for lower electronic states. rev-vdW-DF2's also tested for a magnet, and the other methods have spin only where it found one. Free molecules and solids were relaxed in rev-vdW-DF2 too, in cells and meshes of their own, and each method has one cutoff for them and the slab. Atoms count as bonded within 1.22 times the sum of their covalent radii plus 0.1 Å, and hollows of different stacking aren't told apart. Wavenumbers are with the slab held still, so by the reduced mass the stretch of a bond to one of its atoms is too low, by up to about half where that atom is much the lighter.", "search": "The learned potential PET-MAD relaxed 40 starts, which were made by docking it at random sites. It then tried 16 changes to the lowest. Another learned potential relaxed 48 more starts. DFT relaxed 5 of the proposed structures.", "known_errors": ["Against 9 binding energies of H, O and small molecules on Ru, Rh and Ir, derived from measurements, the mean absolute error was 0.33 eV (29% of the mean size) in rev-vdW-DF2, 0.49 (43%) in r²SCAN+rVV10, 0.33 (29%) in optB88-vdW and 0.29 (25%) in RPBE. In rev-vdW-DF2, all of them were too strong. RPBE's error is mostly that of NH₃ and two alkanes, which it binds too weakly or not at all. In rev-vdW-DF2, 7 differences between them of over 0.2 eV (0.61 on average) were 25% off, and 100% had the right sign. So rev-vdW-DF2 missed our pass mark (0.2 eV and 25%, with differences under 50% off and 85% right in sign). Trends between faces are barely tested. No measured case had a halogen, a precursor or a large ligand, or was on Mo or a compound.", "A random 75 early fragments were searched again, about three times as hard and from another seed. In rev-vdW-DF2 that found a state over 0.1 eV lower (3% of a mean formation energy) in 6 of them, by at most 0.8 eV. The larger ones among them had had about 50 to 65 starts on PET-MAD, where later ones have 112."], "first_starts_that_became_something_else_on_PET-MAD": {"CO* + H*": 3}, "formation_energy_eV": {"reaction": "CH4(g) + H2O(g) → HCO* + 2.5 H2(g)", "rev-vdW-DF2": 1.14, "r²SCAN+rVV10": 1.23, "optB88-vdW": 1.13, "RPBE": 1.88, "range": "0.75 eV, 56% of their mean size (0.10 eV without RPBE)", "signs": "agree"}, "in_rev-vdW-DF2": {"bonded": "C to 2 Ru; O to 2 Ru", "bonds_to_the_slab_Å": {"C1–Ru(s)": [2.01, 2.23], "O3–Ru(s)": [2.13, 2.31]}, "own_bonds_Å": {"C1–H2": 1.1, "C1–O3": 1.33}, "bader_charge_e": -0.59, "bader_charges_e": {"C1": 0.33, "H2": 0.08, "O3": -1.0}, "work_function_eV": {"clean": 5.3, "with_it": 5.14}, "d_band_centre_of_the_bonded_atoms_when_clean_eV": -1.46, "largest_move_of_a_slab_atom_Å": 0.08, "wavenumbers_cm-1": "137 206 261 363 538 702 1121 1191 2925", "poses_and_their_eV_above_it_on_the_structures_mesh": [["C to 2 Ru; O to 2 Ru", 0.0], ["C to 1 Ru; O to 1 Ru", 0.03]], "structure_Å": "C1 0.00 0.00 1.68; H2 0.01 -0.63 2.58; O3 -0.72 1.11 1.80; Ru(s) -1.55 -0.18 0.08; Ru(s) 1.18 -0.19 0.06; Ru(s) -0.21 2.19 0.03"}, "doubts": ["Some of these results are doubtful; see the notes after them."], "notes_on_the_results": {"doubts": ["In DFT 2 of its 5 starts didn't stay whole, and the lowest of those became CO* + H*, so this minimum may be a high and short-lived one, whose energy is no guide to how strongly the face binds it."]}, "run_times": ["a search for a fragment's poses with the learned potential PET-MAD (67 atoms): 106 s on 16 vCPUs (AMD EPYC).", "relaxations with a learned potential, and not DFT (67 atoms): 7 s on one shared H100.", "rev-vdW-DF2 relaxation of a slab, 6 runs (64 to 67 atoms): 29 to 156 s each on 16 vCPUs (AMD EPYC).", "rev-vdW-DF2 single point on a slab, with a search for lower electronic states, 4 runs (64 to 67 atoms): 16 to 310 s each on 16 vCPUs (AMD EPYC).", "r²SCAN+rVV10 single point on a slab, with a search for lower electronic states, 2 runs (64 to 67 atoms): 130 to 134 s each on 16 vCPUs (AMD EPYC).", "optB88-vdW single point on a slab, with a search for lower electronic states, 2 runs (64 to 67 atoms): 32 to 47 s each on 16 vCPUs (AMD EPYC).", "RPBE single point on a slab, with a search for lower electronic states, 2 runs (64 to 67 atoms): 24 to 28 s each on 16 vCPUs (AMD EPYC).", "rev-vdW-DF2 force constants of an adsorbate by finite differences in the DFT code (67 atoms): 232 s on 16 vCPUs (AMD EPYC)."]}